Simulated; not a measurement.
{"formula": "CsZnPO4", "space_group": "Pnma", "property": "Bader charges", "method": {"name": "r²SCAN, with Bader's analysis of the density", "program": "our DFT code", "known_error": "In our tests on over 100 crystals, our DFT code's and VASP's mean charges of an element differed by 0.01 e in the median, and by about 0.3 e at most, in perchlorates, where our DFT code's match a calculation with all the electrons."}, "notes": ["A Bader charge is not an oxidation state: in a salt it's usually smaller, and in an alloy it also counts how the atoms share the space.", "Our own script averages the atoms' charges, and gives any maximum of the density on a bond between two like atoms of a non-metal or metalloid to those atoms.", "The remaining notes are on the crystal's structure and ground state.", "The gap in r²SCAN is typically 20 to 30% too narrow, by our tests."], "caution": "The crystal's structure or ground state is in some doubt; see the notes after the results.", "structure": {"cell": {"a": 8.806, "b": 5.523, "c": 9.723}, "sites": [["Cs", "4c", 0.0046, 0.25, 0.2084], ["Zn", "4c", 0.3231, 0.25, 0.9175], ["P", "4c", 0.2129, 0.25, 0.5775], ["O", "4c", 0.0398, 0.25, 0.5782], ["O", "4c", 0.2764, 0.25, 0.7238], ["O", "8d", 0.2257, 0.5245, 1.0015]], "relaxed_in": "r²SCAN", "starting_structure": "a calculated one from the Materials Project"}, "values": {"mean_charges_e": {"Cs": 0.9, "Zn": 1.42, "P": 3.89, "O": -1.55}, "mean_basin_volumes_Å3": {"Cs": 36.2, "Zn": 10.6, "P": 2.8, "O": 16.8}}, "ground_state": {"method": "r²SCAN", "program": "our DFT code", "energy_above_hull_meV_per_atom": 15, "magnetic_order": "none"}, "notes_on_the_results": {"notes": ["The remaining notes are on the crystal's structure and ground state.", "The crystal lies 15 meV per atom above another structure of this formula, one from the Materials Project in space group P2_1/c."]}, "run_times": {"this_property": ["Our DFT code, r²SCAN single point with Bader charges (28 atoms, 90 k-points): 17 s on 16 vCPUs (AMD EPYC)."]}}